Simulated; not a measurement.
{"formula": "Y3ScAl8", "space_group": "P3m1", "property": "plasma frequency and Fermi velocity", "method": {"name": "r²SCAN", "program": "The DFT code and BoltzTraP2 26.3.1", "known_error": "In our tests on 28 metals, its plasma frequencies missed the measured ones by 13% in the median and were mostly too high, most of all in the magnets Fe and FeSn, at 1.7 and 2.6 times the measured."}, "notes": ["BoltzTraP2 interpolated the bands from 806 irreducible k-points. The sums over the Fermi surface are at 300 K, without spin–orbit coupling. The plasma frequency is Drude's, unscreened. All electrons are taken to have one mean free path λ, which isn't calculated. Correlations that make electrons heavier are left out."], "caution": "The crystal's structure or ground state is in some doubt; see the notes after the results.", "structure": {"cell": {"a": 5.479, "c": 9.08}, "sites": [["Y", "1a", 0, 0, 0], ["Y", "1a", 0, 0, 0.3674], ["Y", "1b", "1/3", "2/3", 0.5048], ["Sc", "1b", "1/3", "2/3", 0.8678], ["Al", "1c", "2/3", "1/3", 0.4372], ["Al", "1c", "2/3", "1/3", 0.9347], ["Al", "3d", 0.4963, 0.5037, 0.1825], ["Al", "3d", 0.8368, 0.1632, 0.6894]], "relaxed_in": "r²SCAN", "starting_structure": "a calculated one from the Alexandria database"}, "values": {"plasma_frequency_eV": 3.82, "rms_fermi_velocity_1e5_m_per_s": 4.43, "resistivity_times_mean_free_path_1e-16_ohm_m2": 16.4, "lowest_plasma_frequency_eV": 3.71, "highest_plasma_frequency_eV": 4.04, "resistivity_times_mean_free_path_along_best_axis_1e-16_ohm_m2": 16.0, "resistivity_times_mean_free_path_along_worst_axis_1e-16_ohm_m2": 16.6}, "ground_state": {"method": "r²SCAN", "program": "dft", "energy_above_hull_meV_per_atom": 20, "magnetic_order": "none"}, "notes_on_the_results": {"notes": ["The plasma frequency is 3.71 eV in the ab plane and 4.04 along c, with a root mean square of 3.82. On their own k-mesh, these sums have 0.56 states per eV and atom at the Fermi level.", "The resistivity times λ is 16.6 × 10⁻¹⁶ Ω m² in the ab plane and 16.0 along c, with a harmonic mean of 16.4.", "The remaining notes are on the crystal's structure and ground state.", "Another structure of this formula, one from Alexandria in space group R3m, lies 13 meV per atom below the crystal."]}, "run_times": {"this_property": ["r²SCAN single point with band energies, 7 runs (12 atoms, 243 k-points): from 9 s (bands at 44 k-points) to 37 s (bands at 806 k-points) on 16 vCPUs (AMD EPYC), summing to 1.9 min.", "BoltzTraP2, band interpolation and Boltzmann transport, 4 runs (12 atoms): from 3 s (6 bands, 44 irreducible k-points) to 7 s (7 bands, 806 irreducible k-points) on 4 vCPUs (AMD EPYC), summing to 20 s.", "Together these used 32 vCPU-minutes."]}}